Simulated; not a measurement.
{"formula": "Cu2P2O7", "space_group": "C2/m", "property": "magnetic ordering temperature, exchange couplings and magnons", "method": {"name": "r²SCAN fit to collinear orders' energies, with a classical Monte Carlo", "program": "The DFT code and UppASD 6.0.2", "known_error": "On insulators in our tests, it came within a quarter of the measured ordering temperature for 8 of 17, and was mostly too high."}, "notes": ["The couplings are from the energies of collinear orders, with the relaxed crystal held. 20 runs were made, in cells of up to 22 atoms. The k-meshes have 40 to 80 points.", "The Curie–Weiss temperature is much rougher than an ordering temperature, and can have the wrong sign where couplings compete.", "With the same couplings, quantum spins S would have mean-field and Curie–Weiss temperatures (S + 1)/S times as large as these classical ones.", "The remaining notes are on the crystal's structure and ground state.", "r²SCAN can choose the wrong magnetic order, or give one to a crystal that really has none."], "caution": "Some of these results are doubtful; see the notes after them.", "values": {"neel_temperature_K": null}, "structure": {"cell": {"a": 6.945, "b": 8.122, "c": 4.576, "beta": 110.07}, "sites": [["Cu", "4g", 0, 0.3118, 0], ["P", "4i", 0.199, 0, 0.4086], ["O", "2c", 0, 0, 0.5], ["O", "4i", 0.3786, 0, 0.7223], ["O", "8j", 0.2019, 0.155, 0.2274]], "relaxed_in": "r²SCAN", "starting_structure": "a calculated one from the Materials Project"}, "ground_state": {"method": "r²SCAN", "program": "dft", "energy_above_hull_meV_per_atom": 0, "magnetic_order": "antiferromagnetic"}, "notes_on_the_results": {"notes": ["This fit gave KCuF₃ five times its measured temperature, so with spins on Cu none of the figures below is given as a value.", "They are fitted to E = −Σ J e·e over pairs of unit vectors, so a positive J favours parallel spins. There are 11 couplings, out to 6.9 Å, which take in those of longer bonds. Of the couplings, 6 are too small to tell from none, and taken as none. The fit has no separate term for one bond within that reach. The fit misses the energies by 0.15 meV per spin, where those energies span 22 meV per spin. The spins are Cu 1.0 μB, by the orders' net moments.", "The chief couplings in meV, each with the first atom's number of such neighbours and how their spins lie: Cu–Cu −6.48 (1 at 3.06 Å, opposed), +0.25 (2 at 3.61 Å, parallel), +0.14 (2 at 4.81 Å, parallel), −5.97 (1 at 5.06 Å, opposed), −2.23 (4 at 6.21 Å, opposed).", "All of one atom's couplings add up to: Cu +22.2 meV. In such a sum each counts as positive where it favours this order. In the model, parallel spins lie 21 meV per spin above this order, with the structure held.", "In the model this order is stable against every small turn, so no spiral, canting or other order lies lower.", "In a classical Monte Carlo (UppASD) it orders at 52 K, against 86 K in mean field. Its layers or chains are hardly coupled, or their couplings cancel, and a lone layer or chain of such spins never quite orders. So the Monte Carlo's figure is only an estimate: the temperature at which the order spreads across the finite sample that was simulated, or across one of its layers. Whether and where the real crystal orders would depend on its anisotropy and on quantum fluctuations, which are left out. The Curie–Weiss temperature is −80 K.", "Magnons, by UppASD's linear spin-wave theory without anisotropy: their band is 46 meV wide, and long waves travel at 26 km/s in the fastest direction and 3.1 in the slowest.", "The remaining notes are on the crystal's structure and ground state.", "Without a U, the gap in r²SCAN of a compound with moments on an open d shell can be several times too narrow."]}, "run_times": {"this_property": ["r²SCAN single point, 13 runs (spin-polarised): from 10 s (11 atoms, 80 k-points) to 42 s (22 atoms, 45 k-points) on 4 vCPUs (AMD EPYC), summing to 6.4 min.", "r²SCAN single point, 7 runs (22 atoms, spin-polarised): from 6 s (40 k-points) to 26 s (48 k-points) on 16 vCPUs (AMD EPYC), summing to 1.7 min.", "UppASD, classical Heisenberg Monte Carlo temperature scan with the model's ground state and spin waves (4 spins and 20 couplings per cell, supercells of some thousands of spins): 17 s on 16 vCPUs (AMD EPYC).", "Together these used 57 vCPU-minutes."]}}